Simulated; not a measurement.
{"material": "amorphous Sn₄₅Zn₂₁Ga₂₀Zr₁₄ oxide", "family": "amorphous oxide semiconductors", "design": {"base": "Sn", "second": "Zr", "second_percent": 14, "third": "Ga", "third_percent": 20, "fourth": "Zn", "fourth_percent": 21}, "nominal_atomic_percent": {"Ga": 7.43, "O": 62.83, "Sn": 16.73, "Zn": 7.81, "Zr": 5.2}, "method": "One cell of this glass, which learned potentials quenched from the melt and DFT then relaxed. One cell's values scatter about the glass's. Springs kept the hot anions from pairing. So fast a quench leaves more disorder than a real glass has, and the composition may really crystallise or unmix. VASP then calculated the cells in r²SCAN+rVV10 at one k-point, without spin. A cell counts as relaxed if no force is over 0.15 eV/Å. A learned potential proposes how the ions follow a strain or a field, and directions in which it slides are pinned. That can leave one cell's modulus a fifth too high. The moduli are Voigt's averages, an upper bound. Neighbours are counted within 1.32 times the cation's usual distance to its three nearest anions, and their means are over the cations. The mean bond length averages each kind of bond's median. The formation energy is from the elements' crystals and molecules, whose runs had their own cutoff and k-meshes, with no correction. The electrons' responses are plain r²SCAN's. ε∞ is from our DFT code, by perturbation theory on a 3×3×3 mesh, with the cells as VASP had relaxed them. The ions' part of κ is VASP's, with Born charges from a finite field at one k-point. The spectrum is VASP's, of independent electrons on a 3×3×3 mesh, with the empty bands raised by HSE06's shift. Tauc's line is fitted where α is 30,000 to 200,000 per cm, and no gap is given where it ends well below the cells' lowest transitions. The index is at 633 nm, from our DFT code's ε∞, with that spectrum's dispersion.", "check_against_measurements": {"summary": "Against measurements on dense films and bulk glasses of oxides and oxynitrides, this method's mean error, and its root-mean-square error in a change, were: density 1% low and 5% (45 cases); Young's modulus 18% low and 21% (29 cases); index 1% high and 3% (34 cases); dielectric constant κ 3% low and 37% (76 cases); Tauc gap 13% low and 23% (31 cases, and 1 with no value). Over amorphous materials of all sorts, they were 1% high and 2% for 50 bond lengths, and 1% high and 13% for 53 coordination numbers. No formation energy or thermal conductivity was compared. Those cases had ε∞ from VASP's finite field at one k-point, so the index and κ with our DFT code's ε∞ haven't been compared with measurements.", "properties": {"density": {"bar": "met", "least_change_taken_as_resolved": "12%"}, "Young's modulus": {"bar": "missed, with an error in a change of 21% (23% among films), against a bar of 11% and 64% for predicting no change", "least_change_taken_as_resolved": "26%"}, "refractive index": {"bar": "missed, with an error in a change of 4.1% among films, against a bar of 3.5% and 19% for predicting no change", "least_change_taken_as_resolved": "7%"}, "dielectric constant κ": {"bar": "missed, with an error in a change of 37% (45% among films), against a bar of 15% and 90% for predicting no change", "least_change_taken_as_resolved": "57%"}, "mean bond length": {"bar": "missed, with an error in a change of 2.7% among films, against a bar of 2% and 22% for predicting no change", "least_change_taken_as_resolved": "4%"}, "mean coordination number": {"bar": "missed, with an error in a change of 13% (15% among films), against a bar of 10% and 69% for predicting no change", "least_change_taken_as_resolved": "17%"}}}, "atoms_in_the_cell": {"Ga": 6, "O": 63, "Sn": 17, "Zn": 8, "Zr": 6}, "density_g_per_cm3": 6.141, "youngs_modulus_gpa": 122.499, "mean_coordination": 5.595, "mean_bond_length_angstrom": 2.055, "formation_energy_ev_per_atom": -2.092, "static_dielectric_constant": 17.817, "refractive_index": 2.108, "bulk_modulus_gpa": 119.176, "shear_modulus_gpa": 46.098, "electronic_dielectric_constant": 4.274, "hse06_gap_between_levels_at_gamma_ev": 2.805, "failures": [], "structure_from_the_learned_potential": {"cubic_cell_side_angstrom": 10.7, "positions_angstrom": {"Ga": [[7.285, 0.41, 5.857], [7.949, 6.045, 7.425], [0.216, 5.639, 0.065], [1.95, 10.09, 8.517], [7.256, 10.459, 1.059], [9.624, 0.691, 3.963]], "O": [[4.888, 5.761, 10.092], [3.56, 3.323, 2.345], [6.059, 5.171, 7.497], [1.777, 1.849, 4.241], [0.821, 3.786, 5.959], [3.629, 8.308, 6.21], [10.418, 2.406, 8.194], [5.152, 3.323, 0.0], [10.229, 3.866, 10.385], [6.221, 0.371, 7.528], [5.473, 5.482, 2.356], [2.026, 6.526, 0.772], [7.008, 6.782, 0.965], [1.788, 1.036, 7.522], [5.233, 2.749, 8.089], [0.461, 5.891, 8.899], [8.037, 10.523, 4.175], [9.486, 8.669, 9.207], [2.482, 3.418, 8.047], [5.553, 8.415, 8.049], [8.425, 9.79, 6.634], [5.991, 9.701, 5.273], [1.457, 8.029, 3.356], [0.538, 0.285, 9.52], [6.987, 7.293, 3.566], [5.917, 0.75, 0.03], [9.987, 1.298, 5.735], [2.916, 1.464, 10.457], [8.787, 9.281, 1.249], [3.163, 10.572, 2.196], [6.968, 7.144, 6.229], [1.298, 6.685, 6.066], [9.831, 6.82, 0.944], [4.033, 8.24, 3.281], [8.594, 1.2, 1.119], [9.536, 7.986, 4.182], [7.897, 6.086, 9.344], [8.455, 0.617, 8.908], [0.537, 1.818, 1.012], [4.177, 3.316, 5.534], [4.17, 8.185, 0.575], [6.067, 9.596, 2.23], [2.366, 4.096, 10.469], [9.469, 2.519, 3.533], [3.416, 5.904, 8.015], [7.952, 4.278, 1.663], [3.838, 0.47, 5.488], [4.365, 6.081, 5.191], [1.928, 8.273, 8.985], [5.328, 1.409, 2.847], [0.32, 4.582, 1.939], [9.462, 6.988, 6.892], [10.681, 10.565, 2.767], [7.49, 2.214, 5.919], [7.512, 3.364, 9.65], [3.785, 10.283, 8.694], [6.374, 4.244, 4.478], [0.889, 9.135, 0.857], [8.547, 4.289, 6.981], [9.167, 5.092, 4.411], [0.516, 9.558, 7.209], [2.69, 5.497, 3.492], [6.933, 9.168, 10.215]], "Sn": [[9.647, 3.061, 1.547], [0.203, 7.73, 8.044], [4.42, 4.482, 3.866], [2.715, 7.224, 4.714], [4.614, 9.954, 6.902], [7.529, 5.38, 3.291], [2.258, 4.716, 1.701], [2.527, 8.575, 1.744], [5.584, 7.612, 2.093], [8.408, 7.724, 10.587], [4.973, 6.824, 6.953], [10.101, 0.497, 7.62], [4.022, 4.185, 9.11], [7.84, 8.531, 5.008], [6.066, 3.513, 6.372], [9.624, 3.35, 5.466], [6.681, 1.647, 9.096]], "Zn": [[10.292, 8.261, 2.443], [10.298, 6.526, 5.149], [7.622, 9.453, 8.373], [5.004, 9.25, 9.833], [3.113, 6.938, 9.795], [1.558, 5.096, 7.314], [1.581, 1.006, 2.612], [9.185, 3.758, 8.754]], "Zr": [[4.341, 1.803, 1.045], [4.705, 10.507, 3.656], [10.279, 10.628, 0.614], [1.318, 2.375, 9.552], [2.378, 2.218, 5.987], [6.611, 4.912, 0.023]]}}, "structure_relaxed_by_dft": {"cubic_cell_side_angstrom": 10.688, "positions_angstrom": {"Ga": [[7.269, 0.409, 5.84], [7.946, 6.032, 7.415], [0.221, 5.635, 0.062], [1.956, 10.083, 8.519], [7.244, 10.455, 1.077], [9.612, 0.68, 3.952]], "O": [[4.876, 5.758, 10.084], [3.559, 3.318, 2.347], [6.065, 5.165, 7.487], [1.781, 1.851, 4.226], [0.826, 3.79, 5.944], [3.619, 8.308, 6.21], [10.405, 2.386, 8.176], [5.14, 3.32, 0.005], [10.222, 3.858, 10.368], [6.215, 0.375, 7.526], [5.445, 5.486, 2.349], [2.025, 6.519, 0.785], [6.991, 6.778, 0.953], [1.824, 1.026, 7.512], [5.22, 2.744, 8.08], [0.472, 5.887, 8.881], [8.021, 10.494, 4.156], [9.476, 8.655, 9.186], [2.472, 3.414, 8.037], [5.567, 8.407, 8.041], [8.421, 9.786, 6.631], [5.977, 9.687, 5.269], [1.453, 8.032, 3.358], [0.534, 0.284, 9.501], [6.987, 7.289, 3.554], [5.895, 0.747, 0.038], [9.967, 1.29, 5.728], [2.909, 1.467, 10.43], [8.779, 9.271, 1.253], [3.159, 10.568, 2.177], [6.961, 7.132, 6.209], [1.301, 6.692, 6.069], [9.819, 6.813, 0.954], [4.027, 8.238, 3.289], [8.58, 1.205, 1.124], [9.533, 7.978, 4.185], [7.894, 6.08, 9.335], [8.439, 0.617, 8.914], [0.53, 1.809, 1.005], [4.177, 3.312, 5.517], [4.164, 8.171, 0.581], [6.047, 9.586, 2.234], [2.351, 4.097, 10.463], [9.458, 2.511, 3.523], [3.426, 5.891, 7.996], [7.936, 4.273, 1.659], [3.851, 0.492, 5.496], [4.364, 6.077, 5.185], [1.934, 8.26, 8.98], [5.317, 1.41, 2.859], [0.308, 4.565, 1.955], [9.452, 6.984, 6.876], [10.673, 10.534, 2.759], [7.468, 2.213, 5.888], [7.499, 3.363, 9.63], [3.798, 10.268, 8.705], [6.375, 4.252, 4.472], [0.887, 9.12, 0.834], [8.543, 4.274, 6.96], [9.165, 5.082, 4.4], [0.52, 9.549, 7.189], [2.675, 5.491, 3.503], [6.928, 9.159, 10.212]], "Sn": [[9.627, 3.056, 1.542], [0.214, 7.723, 8.022], [4.419, 4.482, 3.86], [2.713, 7.225, 4.71], [4.606, 9.946, 6.905], [7.532, 5.38, 3.285], [2.245, 4.705, 1.717], [2.516, 8.56, 1.737], [5.574, 7.605, 2.092], [8.403, 7.719, 10.577], [4.976, 6.819, 6.944], [10.066, 0.476, 7.609], [4.008, 4.175, 9.109], [7.836, 8.522, 5.002], [6.06, 3.511, 6.364], [9.625, 3.344, 5.449], [6.668, 1.641, 9.097]], "Zn": [[10.278, 8.266, 2.448], [10.296, 6.509, 5.139], [7.582, 9.434, 8.355], [5.004, 9.23, 9.837], [3.117, 6.924, 9.786], [1.558, 5.089, 7.304], [1.574, 1.006, 2.604], [9.179, 3.749, 8.737]], "Zr": [[4.33, 1.79, 1.052], [4.683, 10.494, 3.662], [10.264, 10.612, 0.603], [1.314, 2.378, 9.538], [2.384, 2.214, 5.982], [6.603, 4.909, 0.02]]}}, "run_times": ["r²SCAN response to a field in our DFT code, 4 runs (100 to 102 atoms): 28 to 36 s each on one H100."]}